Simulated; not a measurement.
{"formula": "CsPbVBr6", "space_group": "C2", "property": "magnetocrystalline anisotropy and orbital moments", "method": {"name": "r²SCAN with spin–orbit coupling, in the projected form, by second variation", "program": "dft", "known_error": "Our tests hardly cover such a crystal, and so don't give its error. r²SCAN has no unique form for spins that can tilt. On 60 random magnets with small cells, in the DFT code but with older PAW data and coarser k-meshes, the spin–orbit part in its multicollinear form, which we trust less, differed from the projected form's by a median of 21%, and had the other sign for 6. In the projected form, second variation came within 10% of self-consistent runs for 56 of the 58 of those that had both."}, "notes": ["These values belong to the calculated collinear order, which may well not be the real one, and another order would have others.", "With so heavy an element, second variation can be a third off a self-consistent result.", "An element's sites are numbered as they come in the structure.", "The remaining notes are on the crystal's structure and ground state.", "In our tests on five chlorides and bromides, the gap in r²SCAN with a U was up to 1.5 eV too narrow.", "r²SCAN+U+rVV10 can choose the wrong magnetic order, or give one to a crystal that really has none.", "With a U, an order of the d orbitals can distort a crystal far more than it really does."], "caution": "Some of these results are doubtful; see the notes after them.", "values": {"anisotropy_constant_MJ_per_m3": 0.0052, "anisotropy_energy_meV_per_magnetic_atom": 0.011, "easy_axis": "[1 0 0.03]", "hard_axis": "[−0.02 0 1]", "direction_is_clear_of_the_known_error": false, "spin_magnetisation_T": 0.07, "orbital_moments_μB": {"spins along [1 0 0.03]": {"V": -0.036, "Br3": 0.002, "Br2": 0.002, "Br1": 0.002}, "spins along b": {"V": -0.037, "Br3": 0.002, "Br2": 0.002, "Br1": 0.002}}}, "structure": {"cell": {"a": 7.213, "b": 12.746, "c": 7.717, "beta": 90.41}, "sites": [["Cs", "2a", 0, 0, 0], ["Pb", "2b", 0, 0.3361, 0.5], ["V", "2b", 0, 0.6668, 0.5], ["Br", "4c", 0.13, 0.524, 0.3003], ["Br", "4c", 0.1441, 0.8055, 0.302], ["Br", "4c", 0.2108, 0.171, 0.3059]], "relaxed_in": "r²SCAN+U+rVV10 (U = 1 eV on V)", "starting_structure": "a calculated one from the Alexandria database"}, "ground_state": {"method": "r²SCAN+U+rVV10", "program": "dft", "energy_above_hull_meV_per_atom": 79, "magnetic_order": "ferromagnetic", "kind_of_order_is_decided_in_this_method": false}, "notes_on_the_results": {"notes": ["These values may be far off, even in sign, since it is an insulator whose V has 2 of one spin's d orbitals, and none of the other's, over 80% full.", "Spin–orbit coupling is added to the collinear state by second variation. In r²SCAN the spin moments within atomic spheres are V 1.84 μB. This calculation leaves out the U, so its moments and gap differ from the ground state's. Without spin–orbit coupling, and on a rough k-mesh, the gap is about 0.7 eV.", "The easiest direction comes out as [1 0 0.03]. Spins along b cost 0.0115 meV per magnetic atom more, and along [−0.02 0 1], the hardest, 0.3528. The barrier between the first two is K = 0.0052 MJ/m³, to within about 0.0037 from the k-points and their smearing. K is too near its error, so which direction is easier isn't settled.", "In meV per magnetic atom, the energy along b less that along [1 0 0.03] is made of +0.0115 from spin–orbit coupling in second variation and +0.0000 from the dipolar fields between the atoms (without a sample's shape). Half the change in each element's spin–orbit energy is Cs −0.0003, Pb −0.0013, V −0.0022, Br +0.0143. That splits what two elements cause together equally between them, and would add up to the first part if second order were exact.", "Orbital moments are means over a site's atoms, projected on orthogonalised (Löwdin) atomic orbitals, in second variation, and positive where parallel to the atom's spin.", "The anisotropy field 2|K|/M would be 0.198 T and the hardness 1.23, but no field, magnetic hardness or energy product is given as a value, since K's sign isn't settled.", "The dipolar part is summed over the spin density of the run without spin–orbit coupling. It leaves out each atom's field on itself, taking an atom to be all the points that lie nearest to it.", "In its projected form, r²SCAN sees the spin density only along the direction that is being tested, so a tilt of the spins away from that direction has no exchange field.", "The finest k-mesh has 360 points, with a smearing of 0.05 eV. The directions are compared by their free energies at that smearing. The PAW data and the cutoff, of 429 eV, are the defaults of the DFT code.", "The anisotropy is for 0 K, and includes the dipolar energy. We haven't tested the orbital moments against measurements. The anisotropy belongs to the distorted crystal, and can be quite different in space group P312, with which the relaxation began.", "The remaining notes are on the crystal's structure and ground state.", "The crystal's relaxation began in space group P312 with 9 atoms in the primitive cell, and didn't keep that symmetry.", "The magnetic order is undecided, since the lowest states are too close to rank with confidence. The spins lie 7.2 Å or more apart and hardly couple, so they would be paramagnetic at all but the lowest temperatures."]}, "run_times": {"this_property": ["r²SCAN single point, 2 runs (9 atoms, spin-polarised): 38 s (45 k-points) and 41 s (36 k-points) on 4 vCPUs (Intel Xeon).", "NumPy and SciPy, dipolar sum over the spin density: 8 s on 4 vCPUs (Intel Xeon).", "r²SCAN single point with force-theorem magnetic anisotropy, continued from the converged state (9 atoms, 45 k-points, 360-point k-mesh for the non-self-consistent bands, spin-polarised): 1.9 min on 4 vCPUs (Intel Xeon).", "Together these used 13 vCPU-minutes."]}}